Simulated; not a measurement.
{"formula": "C15H12CdN4O4", "space_group": "P-1", "property": "electric field gradients and quadrupole couplings", "method": {"name": "r²SCAN+rVV10", "program": "dft", "known_error": "In our tests on 74 crystals, 83 quadrupole couplings of various elements lay typically 10% from the measured ones, and within 25% four times in five, though small ones can be far off."}, "notes": ["The gradients are for atoms at rest. Vzz is the tensor's principal value of largest size. A coupling is the size of eQVzz/h, for the isotope's tabulated quadrupole moment Q (Stone, IAEA, INDC(NDS)-0833, 2021). A site's number counts its element's sites in the structure's order.", "Our tests had no ²H, and no ¹⁴N in a molecule. Where water or a CH₃, NH₃ or NH₄ group turns, a measured coupling is an average, and can be far smaller.", "The remaining notes are on the crystal's structure and ground state.", "The gap in r²SCAN+rVV10 is typically 20 to 30% too narrow, by our tests."], "caution": "Some of these results are doubtful; see the notes after them.", "structure": {"cell": {"a": 7.756, "b": 9.366, "c": 10.829, "alpha": 101.54, "beta": 104.4, "gamma": 104.11}, "sites": [["Cd", "2i", 0.2189, 0.3363, 0.3532], ["C", "2i", 0.0704, 0.4279, 0.8331], ["C", "2i", 0.1354, 0.1947, 0.7135], ["C", "2i", 0.1306, 0.8439, 0.8114], ["C", "2i", 0.1426, 0.347, 0.0404], ["C", "2i", 0.1619, 0.3925, 0.6297], ["C", "2i", 0.1783, 0.1613, 0.5984], ["C", "2i", 0.3218, 0.9257, 0.9087], ["C", "2i", 0.3365, 0.5657, 0.0462], ["C", "2i", 0.348, 0.0454, 0.0186], ["C", "2i", 0.3843, 0.5357, 0.1664], ["C", "2i", 0.3639, 0.891, 0.3917], ["C", "2i", 0.3815, 0.6827, 0.5045], ["C", "2i", 0.4219, 0.0417, 0.3878], ["C", "2i", 0.4407, 0.8474, 0.5035], ["C", "2i", 0.4747, 0.8801, 0.8907], ["O", "2i", -0.0014, 0.8999, 0.8149], ["O", "2i", 0.1074, 0.7174, 0.7305], ["O", "2i", 0.2409, 0.5918, 0.4112], ["O", "2i", 0.4751, 0.6433, 0.5976], ["N", "2i", 0.1271, 0.3426, 0.7322], ["N", "2i", 0.1819, 0.4443, 0.9668], ["N", "2i", 0.1945, 0.2857, 0.547], ["N", "2i", 0.2625, 0.399, 0.1614], ["H", "2i", 0.0268, 0.2419, 0.0024], ["H", "2i", 0.0754, 0.6281, 0.1777], ["H", "2i", 0.0833, 0.5407, 0.8172], ["H", "2i", 0.1072, 0.1265, 0.7799], ["H", "2i", 0.1625, 0.5051, 0.6206], ["H", "2i", 0.1977, 0.057, 0.5496], ["H", "2i", 0.228, 0.0776, 0.0335], ["H", "2i", 0.259, 0.8046, 0.3073], ["H", "2i", 0.3602, 0.0736, 0.3004], ["H", "2i", 0.3957, 0.6592, 0.0099], ["H", "2i", 0.4534, 0.787, 0.8051], ["H", "2i", 0.4952, 0.6039, 0.2563]], "relaxed_in": "r²SCAN+rVV10", "starting_structure": "a measured one from the Crystallography Open Database"}, "values": {"sites": {"Cd": {"Vzz_1e21_V_per_m2": 7.71, "asymmetry": 0.82}, "C1": {"Vzz_1e21_V_per_m2": -3.96, "asymmetry": 0.79}, "C2": {"Vzz_1e21_V_per_m2": -2.51, "asymmetry": 0.62}, "C3": {"Vzz_1e21_V_per_m2": 3.69, "asymmetry": 0.28}, "C4": {"Vzz_1e21_V_per_m2": -1.9, "asymmetry": 0.23}, "C5": {"Vzz_1e21_V_per_m2": -2.51, "asymmetry": 0.08}, "C6": {"Vzz_1e21_V_per_m2": -2.17, "asymmetry": 0.08}, "C7": {"Vzz_1e21_V_per_m2": 2.76, "asymmetry": 0.43}, "C8": {"Vzz_1e21_V_per_m2": -2.49, "asymmetry": 0.6}, "C9": {"Vzz_1e21_V_per_m2": 3.38, "asymmetry": 0.07}, "C10": {"Vzz_1e21_V_per_m2": -2.16, "asymmetry": 0.21}, "C11": {"Vzz_1e21_V_per_m2": 3.21, "asymmetry": 0.1}, "C12": {"Vzz_1e21_V_per_m2": 3.72, "asymmetry": 0.28}, "C13": {"Vzz_1e21_V_per_m2": 3.26, "asymmetry": 0.06}, "C14": {"Vzz_1e21_V_per_m2": 2.78, "asymmetry": 0.35}, "C15": {"Vzz_1e21_V_per_m2": 3.47, "asymmetry": 0.12}, "O1": {"Vzz_1e21_V_per_m2": -11.4, "asymmetry": 0.63, "isotope": "17O", "quadrupole_coupling_size_MHz": 7.05, "highest_NQR_line_MHz": 1.98}, "O2": {"Vzz_1e21_V_per_m2": -11.2, "asymmetry": 0.67, "isotope": "17O", "quadrupole_coupling_size_MHz": 6.95, "highest_NQR_line_MHz": 1.94}, "O3": {"Vzz_1e21_V_per_m2": -11.9, "asymmetry": 0.61, "isotope": "17O", "quadrupole_coupling_size_MHz": 7.39, "highest_NQR_line_MHz": 2.09}, "O4": {"Vzz_1e21_V_per_m2": -13.5, "asymmetry": 0.54, "isotope": "17O", "quadrupole_coupling_size_MHz": 8.35, "highest_NQR_line_MHz": 2.38}, "N1": {"Vzz_1e21_V_per_m2": -5.45, "asymmetry": 0.28, "Vzz_axis": "at 86° to its shortest bond (to C)", "isotope": "14N", "quadrupole_coupling_size_MHz": 2.69, "highest_NQR_line_MHz": 2.21}, "N2": {"Vzz_1e21_V_per_m2": -5.19, "asymmetry": 0.19, "Vzz_axis": "at 87° to its shortest bond (to C)", "isotope": "14N", "quadrupole_coupling_size_MHz": 2.57, "highest_NQR_line_MHz": 2.05}, "N3": {"Vzz_1e21_V_per_m2": -5.23, "asymmetry": 0.45, "Vzz_axis": "at 51° to its shortest bond (to C)", "isotope": "14N", "quadrupole_coupling_size_MHz": 2.59, "highest_NQR_line_MHz": 2.23}, "N4": {"Vzz_1e21_V_per_m2": -6.28, "asymmetry": 0.2, "Vzz_axis": "at 52° to its shortest bond (to C)", "isotope": "14N", "quadrupole_coupling_size_MHz": 3.1, "highest_NQR_line_MHz": 2.48}, "H1": {"Vzz_1e21_V_per_m2": 2.86, "asymmetry": 0.1, "isotope": "2H", "quadrupole_coupling_size_MHz": 0.198, "highest_NQR_line_MHz": 0.153}, "H2": {"Vzz_1e21_V_per_m2": 2.67, "asymmetry": 0.07, "isotope": "2H", "quadrupole_coupling_size_MHz": 0.184, "highest_NQR_line_MHz": 0.142}, "H3": {"Vzz_1e21_V_per_m2": 2.46, "asymmetry": 0.08, "isotope": "2H", "quadrupole_coupling_size_MHz": 0.17, "highest_NQR_line_MHz": 0.131}, "H4": {"Vzz_1e21_V_per_m2": 2.8, "asymmetry": 0.12, "isotope": "2H", "quadrupole_coupling_size_MHz": 0.193, "highest_NQR_line_MHz": 0.151}, "H5": {"Vzz_1e21_V_per_m2": 2.8, "asymmetry": 0.11, "isotope": "2H", "quadrupole_coupling_size_MHz": 0.194, "highest_NQR_line_MHz": 0.15}, "H6": {"Vzz_1e21_V_per_m2": 2.94, "asymmetry": 0.09, "isotope": "2H", "quadrupole_coupling_size_MHz": 0.203, "highest_NQR_line_MHz": 0.157}, "H7": {"Vzz_1e21_V_per_m2": 2.83, "asymmetry": 0.04, "isotope": "2H", "quadrupole_coupling_size_MHz": 0.196, "highest_NQR_line_MHz": 0.149}, "H8": {"Vzz_1e21_V_per_m2": 3.03, "asymmetry": 0.04, "isotope": "2H", "quadrupole_coupling_size_MHz": 0.209, "highest_NQR_line_MHz": 0.159}, "H9": {"Vzz_1e21_V_per_m2": 2.87, "asymmetry": 0.04, "isotope": "2H", "quadrupole_coupling_size_MHz": 0.198, "highest_NQR_line_MHz": 0.151}, "H10": {"Vzz_1e21_V_per_m2": 2.91, "asymmetry": 0.1, "isotope": "2H", "quadrupole_coupling_size_MHz": 0.201, "highest_NQR_line_MHz": 0.156}, "H11": {"Vzz_1e21_V_per_m2": 2.73, "asymmetry": 0.03, "isotope": "2H", "quadrupole_coupling_size_MHz": 0.189, "highest_NQR_line_MHz": 0.143}, "H12": {"Vzz_1e21_V_per_m2": 2.94, "asymmetry": 0.07, "isotope": "2H", "quadrupole_coupling_size_MHz": 0.203, "highest_NQR_line_MHz": 0.156}}}, "ground_state": {"method": "r²SCAN+rVV10", "program": "dft", "energy_above_hull_meV_per_atom": 195, "magnetic_order": "none"}, "notes_on_the_results": {"notes": ["By Löwdin's projections, N1's p orbital along the axis of Vzz holds 1.48 electrons, and the two across it 1.19 each on average; N3's p orbital along the axis of Vzz holds 1.55 electrons, and the two across it 1.23 each on average; N4's p orbital along the axis of Vzz holds 1.56 electrons, and the two across it 1.21 each on average. These counts move charge from anions to cations, so they compare only between sites with like neighbours, and to about 0.03 electron. In our tests such counts followed large changes of a gradient, but not always those of about 10%.", "Where the asymmetry is near 1, Vzz's sign and axis say little.", "The remaining notes are on the crystal's structure and ground state.", "Its volume ends 6% smaller than in the measured structure from which it began."]}, "run_times": {"this_property": ["r²SCAN+rVV10 single point with electric field gradients (72 atoms, 60 k-points): 31 s on 16 vCPUs (AMD EPYC).", "r²SCAN+rVV10 single point (72 atoms, 60 k-points): 50 s on 16 vCPUs (AMD EPYC).", "Together these used 22 vCPU-minutes."]}}